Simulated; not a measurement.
{"formula": "InAlP2", "space_group": "P-4m2", "property": "a dopant's or impurity's charge states, levels and formation energy", "of": {"defect": "Pt on In's site"}, "series": ["Guests on In's site in InAlP2 (P-4m2)", "Pt on In's site in different crystals"], "results": {"r²SCAN": {"method": {"name": "r²SCAN supercell at one k-point, searched from several starting structures in PBEsol, corrected for its size, and set against HSE06's band edges, with the energies of the states that are stable or nearly so from a larger supercell of 96 atoms", "program": "VASP 6.6.1 for the supercells and the alignment of the band edges, and our DFT code for the host's permittivities, gap in HSE06 and competing phases, with our own scripts for the search, the relaxations and the size correction", "known_error": "As it's run here, against 33 measured levels of 4d and 5d metals on a site (21 in Si or Ge), this method was 0.18 eV off on average, or 14% of the gap (35% at worst), and mostly too high, where guessing mid-gap is 26% off. Any that it didn't find in the gap (5) count as at its edge. That passed our mark. The tests of the method as it's run here weren't blind: the calculation, and our rules for which values count, were refined after results on those cases had been seen, though nothing was fitted to them. Formation energies were checked only for 8 interstitial 3d metals in Si, and were 0.43 eV (16%) from measured ones on average, and mostly too low.", "formation_energies": "They are VASP's, all shifted by under 0.01 eV, which is our DFT code's difference from it on single points at a charge of −1, each with its own elements. That is because VASP's PAW files here are lighter."}, "values": {"host_band_gap_in_HSE06_eV": 2.27, "stable_charges": [2, 1, 0, -1, -2], "transition_levels": [{"charges": "+2/+1", "above_valence_band_eV": 0.03, "below_conduction_band_eV": 2.24}, {"charges": "+1/0", "above_valence_band_eV": 0.56, "below_conduction_band_eV": 1.71}, {"charges": "0/-1", "above_valence_band_eV": 1.12, "below_conduction_band_eV": 1.14}, {"charges": "-1/-2", "above_valence_band_eV": 1.72, "below_conduction_band_eV": 0.55}], "formation_energy_with_fermi_level_at_valence_band_top_eV": {"+3": 2.76, "+2": 2.19, "+1": 2.22, "0": 2.78, "-1": 3.9, "-2": 5.62, "-3": 7.95}, "formation_energy_with_fermi_level_in_mid_gap_eV": 2.77, "growth_for_these_energies": {"favours_the_defect": "most", "chemical_potentials_from_elements_at_0_K_eV": {"Pt": -1.34, "In": -0.24}, "in_equilibrium_with": ["the phases into which the crystal would decompose, in its place", "solid InP from the Materials Project", "solid PtIn₂ from the Materials Project", "solid PtP₂ from the Materials Project"]}, "unpaired_electrons": {"+2": 1, "+1": 0, "0": 1, "-1": null, "-2": 1}}, "bader_charges": {"method": "Bader's partition of r²SCAN's density in our DFT code, on VASP's structures and spins, in units of e. They are usually much smaller than formal charges.", "by_the_cell's_charge": {"+2": {"guest": -0.22, "atom_that_it_replaces": 0.97, "nearest_neighbours": [{"element": "P", "count": 4, "mean_charge": -1.05, "in_the_perfect_crystal": -1.58}]}, "+1": {"guest": -0.24, "atom_that_it_replaces": 0.97, "nearest_neighbours": [{"element": "P", "count": 4, "mean_charge": -1.15, "in_the_perfect_crystal": -1.58}]}, "0": {"guest": -0.25, "atom_that_it_replaces": 0.97, "nearest_neighbours": [{"element": "P", "count": 4, "mean_charge": -1.26, "in_the_perfect_crystal": -1.58}]}, "−1": {"guest": -0.28, "atom_that_it_replaces": 0.97, "nearest_neighbours": [{"element": "P", "count": 4, "mean_charge": -1.37, "in_the_perfect_crystal": -1.58}]}, "−2": {"guest": -0.38, "atom_that_it_replaces": 0.97, "nearest_neighbours": [{"element": "P", "count": 4, "mean_charge": -1.45, "in_the_perfect_crystal": -1.58}]}}}, "second_code": {"method": "Our DFT code repeated the stable states in r²SCAN as single points on VASP's structures and spins, with its own PAW files and its own energies of the elements. It then searched each for a lower electronic state, with the spin free and the atoms held. The structures, the band edges, any change in a larger supercell and any hydrogen-like estimate are taken from the first calculation, so those aren't checked.", "levels_above_valence_band": {"(+2/+1)": {"VASP_eV": 0.03, "dft_eV": 0.03, "difference_as_percent_of_the_gap": 0.4}, "(+1/0)": {"VASP_eV": 0.56, "dft_eV": 0.56, "difference_as_percent_of_the_gap": 0.2}, "(0/−1)": {"VASP_eV": 1.12, "dft_eV": 1.13, "difference_as_percent_of_the_gap": 0.1}, "(−1/−2)": {"VASP_eV": 1.72, "dft_eV": 1.71, "difference_as_percent_of_the_gap": -0.4}}, "formation_energy_from_the_elements_in_mid_gap": {"VASP_eV": 1.66, "dft_eV": 1.66, "difference_as_percent": 0.2}, "search_by_charge": {"+2": "It found no state more than 0.05 eV lower.", "+1": "It found no state more than 0.05 eV lower.", "0": "It found no state more than 0.05 eV lower.", "−1": "It found no state more than 0.05 eV lower.", "−2": "It found no state more than 0.05 eV lower."}}, "g0w0": {"method": "Our DFT code ran G₀W₀ from r²SCAN, without spin–orbit coupling, on the host's own cell, with a k-mesh of 4×4×3, and on the defect's closed shells, with the supercell's 48 sites and one k-point. A closed shell's quasiparticle gives the level with the atoms held, and our own code corrects that for the cell's size, taking its charge as a point. VASP's energy of the relaxation that follows is added where an electron leaves, and subtracted where one arrives. A level that takes several electrons at once is the mean of its steps. These levels weren't converged in the cell's size or checked against measurements, and a d or f level can depend strongly on the functional from which G₀W₀ starts.", "host's_gap_eV": 2.49, "levels": {"(+2/+1)": {"r²SCAN's_level_as_percent_of_HSE06's_gap": 1, "G₀W₀'s_level_above_its_valence_band_eV": 0.08, "as_percent_of_its_gap": 3, "steps": [{"from_charge": 1, "to_charge": 2, "G₀W₀'s_level_with_the_atoms_held_eV": -0.25, "r²SCAN's_relaxation_energy_eV": 0.14, "change_in_a_larger_supercell_eV": 0.19}]}, "(+1/0)": {"r²SCAN's_level_as_percent_of_HSE06's_gap": 25, "G₀W₀'s_level_above_its_valence_band_eV": 0.57, "as_percent_of_its_gap": 23, "steps": [{"from_charge": 1, "to_charge": 0, "G₀W₀'s_level_with_the_atoms_held_eV": 0.79, "r²SCAN's_relaxation_energy_eV": 0.17, "change_in_a_larger_supercell_eV": -0.05}]}}}}, "HSE06": {"method": {"name": "HSE06 supercell at one k-point, with the atoms relaxed from where r²SCAN left them after a search in PBEsol, and corrected for its size, with r²SCAN's changes of energy in a larger supercell of 96 atoms", "program": "Our DFT code, after the semilocal runs in VASP 6.6.1, with our own scripts for the search, the relaxations and the size correction", "known_error": "As it's run here, against 33 measured levels of 4d and 5d metals on a site (21 in Si or Ge), this method was 0.12 eV off on average, or 10% of the gap (32% at worst), and mostly too high, where guessing mid-gap is 26% off. Any that it didn't find in the gap (6) count as at its edge. That passed our mark. The tests of the method as it's run here weren't blind: the calculation, and our rules for which values count, were refined after results on those cases had been seen, though nothing was fitted to them."}, "values": {"host_band_gap_eV": 2.27, "stable_charges": [1, 0, -1, -2], "transition_levels": [{"charges": "+1/0", "above_valence_band_eV": 0.46, "below_conduction_band_eV": 1.8}, {"charges": "0/-1", "above_valence_band_eV": 1.06, "below_conduction_band_eV": 1.21}, {"charges": "-1/-2", "above_valence_band_eV": 1.66, "below_conduction_band_eV": 0.61}], "capture_of_a_carrier": {"charge_before": 0, "captures": "electron", "zero_phonon_line_eV": 1.21, "relaxation_energy_eV": 0.19, "mean_phonon_energy_meV": 37, "huang_rhys_factor": 5.3, "classical_barrier_to_nonradiative_capture_eV": 1.35, "emission_peak_if_radiative_eV": 1.02, "emission_width_at_300_K_eV": 0.25}}}, "DD-RSH-CAM": {"method": {"name": "DD-RSH-CAM supercell at one k-point, with the atoms relaxed from where r²SCAN left them after a search in PBEsol, and corrected for its size, with r²SCAN's changes of energy in a larger supercell of 96 atoms", "program": "Our DFT code, after the semilocal runs in VASP 6.6.1, with our own scripts for the search, the relaxations and the size correction", "known_error": "As it's run here, against 31 measured levels of 4d and 5d metals on a site (21 in Si or Ge), this method was 0.17 eV off on average, or 13% of the gap (32% at worst), and mostly too high, where guessing mid-gap is 25% off. Any that it didn't find in the gap (6) count as at its edge. That passed our mark. It gave no value for 2 more. The tests of the method as it's run here weren't blind: the calculation, and our rules for which values count, were refined after results on those cases had been seen, though nothing was fitted to them."}, "values": {"host_band_gap_eV": 2.38, "stable_charges": [1, 0, -1, -2], "transition_levels": [{"charges": "+1/0", "above_valence_band_eV": 0.53, "below_conduction_band_eV": 1.84}, {"charges": "0/-1", "above_valence_band_eV": 1.11, "below_conduction_band_eV": 1.26}, {"charges": "-1/-2", "above_valence_band_eV": 1.74, "below_conduction_band_eV": 0.64}], "capture_of_a_carrier": {"charge_before": 0, "captures": "electron", "zero_phonon_line_eV": 1.26, "relaxation_energy_eV": 0.2, "mean_phonon_energy_meV": 37, "huang_rhys_factor": 5.3, "classical_barrier_to_nonradiative_capture_eV": 1.46, "emission_peak_if_radiative_eV": 1.07, "emission_width_at_300_K_eV": 0.25}}}}, "formation_energy_from_the_elements_in_mid_gap": {"about": "The guest comes from its element at 0 K, and any atom that it replaces returns to its own, so no compound limits their chemical potentials. The Fermi level is in the middle of HSE06's gap, and each method has its own lowest charge there. The elements have r²SCAN's structures and magnetic orders in each method, but for weak moments and moves worth under 0.05 eV, and any change that r²SCAN found in a larger supercell is added in each. Unless it's noted otherwise, the r²SCAN and rev-vdW-DF2 values are VASP's, shifted by our DFT code's difference from it on single points in r²SCAN. The HSE06 value comes from the same code and supercells as its levels, with no dispersion forces. The rev-vdW-DF2 value comes from single points in VASP on r²SCAN's structures and spins, at each charge within 0.5 eV of the lowest in r²SCAN. HSE06's and rev-vdW-DF2's formation energies haven't been checked against measurements. The charge in mid-gap is −1 in r²SCAN, −1 in HSE06, 0 in rev-vdW-DF2. HSE06's value rests on elemental Pt, and a hybrid is poorly suited to a metal with partly filled d bands.", "r²SCAN": {"program": "VASP, shifted towards our DFT code", "charge": -1, "energy_eV": 1.66}, "HSE06": {"program": "our DFT code", "charge": -1, "energy_eV": 1.48, "by_charge_with_fermi_level_at_valence_band_top_eV": {"+1": 1.1, "0": 1.56, "−1": 2.62, "−2": 4.27}}, "rev-vdW-DF2": {"program": "VASP, shifted towards our DFT code", "charge": 0, "energy_eV": 1.35}, "agreement": {"on_the_sign": "they agree", "spread_eV": 0.31, "spread_as_percent_of_the_mean_size": 21}}, "explaining_quantities": {"about": "These are for the first supercell, and the charges that came out stable, except those whose energy is only an estimate. Each functional relaxes from the last one's structure, and stops once it's predicted to gain under 8 meV more (16 in r²SCAN, after its first step), so distances may be a few hundredths of an Å off its own minimum, or still the last one's. One k-point can split bonds that should be equal, by as much as 6% for a soft centre in a narrow gap, and so a splitting of that size doesn't show a real distortion. A guest's move off its site may be false too. Orbitals are Kohn–Sham ones at the supercell's one k-point, which misses the band edges, and count from that functional's own valence-band top with no correction for the cell's charge, so they aren't transition levels. The nearest atoms needn't all be bonded.", "host_band_edges_on_r²SCAN's_structure_with_the_mean_potentials_aligned": {"r²SCAN": {"valence_band_top_eV": 0.0, "conduction_band_bottom_eV": 1.92}, "HSE06": {"valence_band_top_eV": -0.27, "conduction_band_bottom_eV": 2.0}}, "host_static_permittivity_in_r²SCAN_principal_values": [10.9, 10.9, 11.0], "r²SCAN": {"moments_and_shares": "within VASP's atomic spheres", "nearest_atoms_of_the_replaced_atom_Å": {"P": [2.54, 2.54, 2.54, 2.54]}, "by_charge": {"+2": {"nearest_atoms_Å": {"P": [2.34, 2.34, 2.34, 2.35]}, "guest_off_its_site_Å": 0.01, "largest_move_of_a_host_atom_Å": 0.23, "the_cell's_moment_μB": 1, "moment_on_the_guest_μB": 0.26, "highest_filled_orbital": {"eV": -0.28, "percent_on_the_guest": 30}, "lowest_empty_orbital": {"eV": 0.03, "percent_on_the_guest": 40}}, "+1": {"nearest_atoms_Å": {"P": [2.35, 2.35, 2.36, 2.36]}, "guest_off_its_site_Å": 0.02, "largest_move_of_a_host_atom_Å": 0.25, "the_cell's_moment_μB": 0, "highest_filled_orbital": {"eV": -0.09, "percent_on_the_guest": 38}, "lowest_empty_orbital": {"eV": 0.54, "percent_on_the_guest": 42}}, "0": {"nearest_atoms_Å": {"P": [2.35, 2.35, 2.38, 2.39]}, "guest_off_its_site_Å": 0.04, "largest_move_of_a_host_atom_Å": 0.25, "the_cell's_moment_μB": 1, "moment_on_the_guest_μB": 0.28, "highest_filled_orbital": {"eV": 0.43, "percent_on_the_guest": 42}, "lowest_empty_orbital": {"eV": 0.82, "percent_on_the_guest": 45}}, "-1": {"is_settled": false, "nearest_atoms_Å": {"P": [2.38, 2.38, 2.38, 2.38]}, "guest_off_its_site_Å": 0.02, "largest_move_of_a_host_atom_Å": 0.19, "the_cell's_moment_μB": 2, "moment_on_the_guest_μB": 0.62, "highest_filled_orbital": {"eV": 0.72, "percent_on_the_guest": 45}, "lowest_empty_orbital": {"eV": 1.18, "percent_on_the_guest": 52}}, "-2": {"nearest_atoms_Å": {"P": [2.35, 2.36, 2.39, 2.39]}, "guest_off_its_site_Å": 0.03, "largest_move_of_a_host_atom_Å": 0.23, "the_cell's_moment_μB": 1, "moment_on_the_guest_μB": 0.34, "highest_filled_orbital": {"eV": 1.11, "percent_on_the_guest": 53}, "lowest_empty_orbital": {"eV": 1.58, "percent_on_the_guest": 54}}}}, "HSE06": {"moments_and_shares": "Hirshfeld's and Voronoi's, in our DFT code", "nearest_atoms_of_the_replaced_atom_Å": {"P": [2.54, 2.54, 2.54, 2.54]}, "by_charge": {"+1": {"nearest_atoms_Å": {"P": [2.35, 2.35, 2.35, 2.35]}, "guest_off_its_site_Å": 0.02, "largest_move_of_a_host_atom_Å": 0.27, "the_cell's_moment_μB": 0, "highest_filled_orbital": {"eV": -0.22, "percent_on_the_guest": 18}, "lowest_empty_orbital": {"eV": 0.94, "percent_on_the_guest": 26}}, "0": {"nearest_atoms_Å": {"P": [2.34, 2.34, 2.38, 2.39]}, "guest_off_its_site_Å": 0.03, "largest_move_of_a_host_atom_Å": 0.26, "the_cell's_moment_μB": 1, "moment_on_the_guest_μB": 0.33, "highest_filled_orbital": {"eV": 0.36, "percent_on_the_guest": 23}, "lowest_empty_orbital": {"eV": 1.24, "percent_on_the_guest": 29}}, "-1": {"nearest_atoms_Å": {"P": [2.38, 2.38, 2.38, 2.38]}, "guest_off_its_site_Å": 0.01, "largest_move_of_a_host_atom_Å": 0.19, "the_cell's_moment_μB": 2, "moment_on_the_guest_μB": 0.75, "highest_filled_orbital": {"eV": 0.66, "percent_on_the_guest": 26}, "lowest_empty_orbital": {"eV": 1.62, "percent_on_the_guest": 32}}, "-2": {"nearest_atoms_Å": {"P": [2.35, 2.36, 2.39, 2.4]}, "guest_off_its_site_Å": 0.03, "largest_move_of_a_host_atom_Å": 0.23, "the_cell's_moment_μB": 1, "moment_on_the_guest_μB": 0.41, "highest_filled_orbital": {"eV": 1.04, "percent_on_the_guest": 31}, "lowest_empty_orbital": {"eV": 2.08, "percent_on_the_guest": 34}}}}, "DD-RSH-CAM": {"moments_and_shares": "Hirshfeld's and Voronoi's, in our DFT code", "nearest_atoms_of_the_replaced_atom_Å": {"P": [2.54, 2.54, 2.54, 2.54]}, "by_charge": {"+1": {"nearest_atoms_Å": {"P": [2.34, 2.35, 2.35, 2.35]}, "guest_off_its_site_Å": 0.02, "largest_move_of_a_host_atom_Å": 0.27, "the_cell's_moment_μB": 0, "highest_filled_orbital": {"eV": -0.25, "percent_on_the_guest": 16}, "lowest_empty_orbital": {"eV": 1.11, "percent_on_the_guest": 24}}, "0": {"nearest_atoms_Å": {"P": [2.34, 2.34, 2.38, 2.39]}, "guest_off_its_site_Å": 0.04, "largest_move_of_a_host_atom_Å": 0.26, "the_cell's_moment_μB": 1, "moment_on_the_guest_μB": 0.33, "highest_filled_orbital": {"eV": 0.33, "percent_on_the_guest": 21}, "lowest_empty_orbital": {"eV": 1.42, "percent_on_the_guest": 27}}, "-1": {"nearest_atoms_Å": {"P": [2.38, 2.38, 2.38, 2.38]}, "guest_off_its_site_Å": 0.01, "largest_move_of_a_host_atom_Å": 0.19, "the_cell's_moment_μB": 2, "moment_on_the_guest_μB": 0.77, "highest_filled_orbital": {"eV": 0.61, "percent_on_the_guest": 23}, "lowest_empty_orbital": {"eV": 1.82, "percent_on_the_guest": 31}}, "-2": {"nearest_atoms_Å": {"P": [2.34, 2.35, 2.4, 2.4]}, "guest_off_its_site_Å": 0.03, "largest_move_of_a_host_atom_Å": 0.23, "the_cell's_moment_μB": 1, "moment_on_the_guest_μB": 0.43, "highest_filled_orbital": {"eV": 1.0, "percent_on_the_guest": 29}, "lowest_empty_orbital": {"eV": 2.29, "percent_on_the_guest": 34}}}}}, "structure": {"host": {"relaxed_in": "r²SCAN", "relaxed_by": "our DFT code", "cell": {"a": 4.016, "c": 5.694}, "sites": [["In", "1a", 0, 0, 0], ["Al", "1c", 0.5, 0.5, 0.5], ["P", "2g", 0, 0.5, 0.2724]], "starting_structure": "a calculated one, made by putting other elements into a structure from the Materials Project or the Crystallography Open Database and relaxing it with the learned potential PET-OMat"}, "defect_in_r²SCAN": {"supercell_vectors_Å": [[-4.016, -8.033, -5.694], [4.016, -8.033, 5.694], [-8.033, 4.016, 5.694]], "the_16_nearest_atoms_from_the_guest_by_charge_Å": {"+2": [["P", 1.8, -0.02, -1.49], ["P", -1.8, -0.01, -1.49], ["P", 0.01, -1.82, 1.47], ["P", 0.0, 1.82, 1.48], ["In", -3.95, 0.0, 0.03], ["In", 3.97, -0.02, 0.01], ["In", 0.04, 3.98, -0.03], ["In", 0.0, -3.99, -0.04], ["Al", -2.03, -1.97, 2.85], ["Al", -1.94, 2.05, -2.86], ["Al", 2.04, 1.95, 2.86], ["Al", 1.97, 2.03, -2.86], ["Al", -2.05, 1.96, 2.87], ["Al", 2.05, -1.96, 2.86], ["Al", -1.95, -2.07, -2.87], ["Al", 1.96, -2.05, -2.88]], "+1": [["P", 0.0, -1.79, 1.52], ["P", 0.0, 1.78, 1.54], ["P", -1.77, -0.03, -1.56], ["P", 1.76, -0.03, -1.57], ["In", 3.88, -0.02, -0.02], ["In", -3.88, -0.02, -0.01], ["In", 0.04, 3.9, -0.01], ["In", -0.01, -3.93, -0.01], ["Al", -1.94, 2.02, -2.89], ["Al", -2.02, -1.97, 2.87], ["Al", 1.96, 2.0, -2.89], ["Al", 2.03, 1.95, 2.89], ["Al", -2.03, 1.96, 2.88], ["Al", 2.02, -1.98, 2.88], ["Al", -1.95, -2.06, -2.89], ["Al", 1.96, -2.04, -2.92]], "0": [["P", -0.05, 1.77, 1.55], ["P", 0.06, -1.8, 1.51], ["P", 1.81, -0.12, -1.55], ["P", -1.82, 0.01, -1.54], ["In", 0.01, 3.87, 0.01], ["In", 3.89, -0.06, -0.04], ["In", -3.91, -0.02, -0.04], ["In", 0.0, -3.93, -0.02], ["Al", 1.95, 1.91, -2.86], ["Al", -1.98, -1.97, 2.82], ["Al", 1.99, 1.94, 2.85], ["Al", -1.96, -2.02, -2.87], ["Al", -1.98, 1.98, -2.88], ["Al", -2.04, 1.97, 2.88], ["Al", 2.03, -2.01, 2.87], ["Al", 1.98, -2.07, -2.91]], "-1, not settled": [["P", -0.01, -1.84, 1.5], ["P", -0.01, 1.84, 1.51], ["P", -1.83, -0.01, -1.53], ["P", 1.81, -0.02, -1.55], ["In", 3.89, -0.01, -0.06], ["In", -3.9, -0.01, -0.04], ["In", 0.01, 3.91, 0.02], ["In", -0.02, -3.92, 0.02], ["Al", 1.97, 1.99, 2.84], ["Al", 1.96, -2.0, 2.84], ["Al", -1.99, -1.99, 2.83], ["Al", 1.97, 1.96, -2.86], ["Al", -1.99, 1.97, -2.85], ["Al", -1.99, 1.99, 2.83], ["Al", -1.99, -1.99, -2.85], ["Al", 1.98, -1.99, -2.87]], "-2": [["P", -0.06, -1.78, 1.53], ["P", 0.03, 1.82, 1.5], ["P", 1.86, 0.07, -1.49], ["P", -1.89, 0.0, -1.47], ["In", -0.03, -3.86, 0.07], ["In", -0.01, 3.91, 0.04], ["In", 3.93, 0.04, -0.07], ["Al", 1.99, -1.9, -2.81], ["In", -3.95, 0.02, -0.04], ["Al", 1.93, -1.96, 2.83], ["Al", -2.02, 1.96, -2.79], ["Al", -1.96, 2.0, 2.81], ["Al", -2.03, -1.93, -2.81], ["Al", 2.0, 1.99, -2.84], ["Al", -2.0, -1.98, 2.85], ["Al", 1.96, 2.04, 2.83]]}}}, "notes": {"on all the methods": ["Charges from +3 to −3 were calculated, in a supercell of 48 atoms whose images lie 10.6 Å apart. There, at one mean-value k-point, away from Γ, VASP relaxed 51 defect structures with PBEsol, and then, with r²SCAN, the best at each charge that the defect held. A relaxation stops, often at its first step in the second functional, once it is predicted to gain under 4 meV more in the first or 8 meV in the second (16 after its first step), and that gain is counted. One that runs out of steps may have up to 50 meV left. The size correction (after Kumagai and Oba) uses a static permittivity of 10.9 to 11.0 by axis. Of the structures in PBEsol, 24 began from random distortions, at charges of +2, +1, 0, −1, −2 and −3. Where PBEsol left other forms near the best there, the lowest few were relaxed in r²SCAN too. That stage found no clearly lower state that is counted.", "Only the nearest neighbours are listed, so longer bonds may be left out.", "Every value leaves out spin–orbit coupling, which in r²SCAN narrows the host's gap by 0.05 eV (3%). It is strong in the 5d shell of Pt, so any level or spin that involves that shell is less sure.", "The host was relaxed with its symmetry kept. On a coarser k-mesh that both codes took, VASP's gap with the supercell's PAW files differs from our DFT code's in HSE06 by +0.003 eV (+0.1%), and in DD-RSH-CAM by +0.011 eV (+0.5%).", "DD-RSH-CAM's share of exact exchange comes from the electronic permittivity in r²SCAN, and wasn't made self-consistent. Fitted to the screening in the random-phase approximation on r²SCAN's bands, its inverse range is 1.22 Å⁻¹.", "The search can still miss a lower structure. In 91 settled defects of a random sample, twelve further random starting structures at each charge that they held lowered the least energy at some Fermi level by over 0.1 eV in 11, in r²SCAN's first supercell. The median of those falls was 0.4 eV (17% of the gap), and the largest 1.9 eV. Counting unstable charges too, 27 of 424 states fell by over 0.1 eV. This record's values include no such further random structures.", "To scale any error here, 0.1 eV is 4.4% of this crystal's gap in HSE06. The tests and other runs of ours that the methods' notes cite mostly used earlier builds of the programs."], "on r²SCAN": ["Aligned by the mean electrostatic potential, HSE06's valence-band top lies 0.27 eV below r²SCAN's, and its conduction-band bottom 0.08 eV above r²SCAN's, whose gap is 1.92 eV with the supercell's settings. Unless it is said below, a deep level stays put while those edges move, so its depth changes by that edge's shift.", "With r²SCAN, VASP also relaxed the states that are stable or nearly so in a larger supercell, of 96 atoms whose images lie 13.9 Å apart, and corrected them likewise. That changed their energies by −0.03 eV at +2, +0.16 eV at +1, +0.11 eV at 0, +0.08 eV at −1, −0.02 eV at −2 and −0.17 eV at −3. The results include those changes, while the structures and the relaxation that follows a capture are the first cell's. Any other charge takes the change of the nearest one that was repeated. Counting from the valence-band top, the first cell alone gave (+1/0) at 0.61 eV; (0/−1) at 1.15 eV; (−1/−2) at 1.81 eV. A still larger cell might move (+2/+1) by up to as much again, either way.", "At a charge of +1, it has 4 P at 2.35 Å, where In had 4 P at 2.54 Å. At a charge of 0, with one unpaired electron and 47% of the atoms' spin on one Pt, it has 4 P at 2.35 to 2.39 Å, where In had 4 P at 2.54 Å. At a charge of +2, with one unpaired electron and 43% of the atoms' spin on one Pt, it has 4 P at 2.34 Å, where In had 4 P at 2.54 Å. At a charge of −1, with two unpaired electrons and 52% of the atoms' spin on one Pt, it has 4 P at 2.38 Å, where In had 4 P at 2.54 Å. At a charge of −2, with one unpaired electron and 55% of the atoms' spin on one Pt, it has 4 P at 2.35 to 2.39 Å, where In had 4 P at 2.54 Å.", "These energies put the crystal 14 meV per atom above its competing phases of other formulas, which is within the functional's error, so it is taken as level with them, which narrows the chemical potentials' range or fixes them.", "The atoms then move, by 1.6 amu^½ Å in mass-weighted distance, and give 0.20 eV to phonons, so the emission peaks at 0.95 eV. Of that relaxation, 0.05 eV is the correction for the cell's size, mostly for the ions' polarisation beyond it. The motion and its forces are only those within the cell. By the forces that set off that motion, the phonons' mean energy is 36 meV, and so the Huang–Rhys factor is 5.5. That makes the band 0.20 eV wide at half its height in the cold, and 0.26 eV at 300 K. The two states' parabolas cross 1.1 eV up, which is the classical barrier to capture without light. Any error in HSE06's gap passes into these energies. Stiff modes rule the phonons' mean energy, so the Huang–Rhys factor is a lower bound. This isn't the light of a transition within Pt's own d or f shells, which wasn't calculated. In our tests of an earlier version of this method in GaN, emission peaks were 0.15 to 0.9 eV too low, or 4 to 26% of its gap.", "Where Pt has a partly filled d or f shell, its levels are less sure, since r²SCAN misplaces such a shell. The spin isn't settled, since in the first supercell, with no unpaired electrons the charge of −1 lies only about 0.02 eV higher than with two. That near the valence-band top, and at so high a charge, (+2/+1) may not lie in the gap at all, given the error of the correction for the cell's size.", "At a charge of +3, where it isn't stable, the last carriers may be the band's own, which only so small a cell holds near the defect. The size correction reaches 1.7 eV in the first supercell, so the energy at a charge of −3 is less sure. The level (+2/+1) lies inside r²SCAN's own valence band, and would leave the gap if it moved with that edge to HSE06's.", "The chemical potentials rest on energies at 0 K in r²SCAN, by our DFT code, of the elements, the host and any competing phases, each relaxed within its symmetry and searched for lower magnetic states in small cells. Those phases were picked from lists of known and predicted crystals by earlier calculations and learned potentials' estimates, so one may have been missed. Unmeasured cells that seem to be only the host with a little of the guest weren't counted."], "on HSE06": ["Our DFT code then relaxed the perfect cell and ten of the defect's structures in HSE06, on the same lattice. The perfect cell's atoms hardly moved. The valence-band top and the gap of 2.27 eV are HSE06's by our DFT code for the crystal's own cell, whose atoms were relaxed likewise, but on a k-mesh and with its symmetry kept. That hardly changed the gap.", "At each structure's end our DFT code searched for a lower electronic state, with the net spin free. The atoms were held in that search, so it can miss a state that is lower only once they have moved. For the states that count it found none more than 0.03 eV lower.", "With r²SCAN, VASP also relaxed the states that are stable or nearly so in a larger supercell, of 96 atoms whose images lie 13.9 Å apart, and corrected them likewise. That changed their energies by −0.03 eV at +2, +0.16 eV at +1, +0.11 eV at 0, +0.08 eV at −1, −0.02 eV at −2 and −0.17 eV at −3. HSE06 wasn't run in that cell, and its energies at those charges are given the same changes. A still larger cell might move a level by up to as much again, either way. Any other charge takes the change of the nearest one that was repeated.", "As the Fermi level rises through the gap, the defect's charge goes from +1 to 0, then −1, then −2. (+1/0) lies 0.46 eV above the valence-band top and 1.80 eV below the conduction-band bottom. (0/−1) lies 1.06 eV above the valence-band top and 1.21 eV below the conduction-band bottom. (−1/−2) lies 1.66 eV above the valence-band top and 0.61 eV below the conduction-band bottom.", "Counting from the valence-band top, the study from r²SCAN's energies, in the same gap, has (+2/+1) at 0.03 eV; (+1/0) at 0.56 eV; (0/−1) at 1.12 eV; (−1/−2) at 1.72 eV.", "At a charge of +1, it has 4 P at 2.35 Å, where In had 4 P at 2.54 Å. At a charge of 0, with one unpaired electron and 61% of the atoms' spin on one Pt and two P, it has 4 P at 2.34 to 2.39 Å, where In had 4 P at 2.54 Å. At a charge of −1, with two unpaired electrons and 37% of the atoms' spin on one Pt, it has 4 P at 2.38 Å, where In had 4 P at 2.54 Å. At a charge of −2, with one unpaired electron and 41% of the atoms' spin on one Pt, it has 4 P at 2.35 to 2.40 Å, where In had 4 P at 2.54 Å.", "The defect's own relaxation in HSE06 gained 0.01 eV at +3, 0.01 eV at +2, 0.00 eV at +1, 0.01 eV at 0, 0.01 eV at −1, 0.01 eV at −2 and 0.01 eV at −3.", "At a charge of 0 the defect can capture an electron from the conduction-band bottom, which frees 1.21 eV. The atoms then move, by 1.6 amu^½ Å in mass-weighted distance, and give 0.19 eV to phonons, so the emission peaks at 1.02 eV. Of that relaxation, 0.05 eV is the correction for the cell's size, mostly for the ions' polarisation beyond it. The motion and its forces are only those within the cell. By the forces that set off that motion, the phonons' mean energy is 37 meV, and so the Huang–Rhys factor is 5.3. That makes the band 0.20 eV wide at half its height in the cold, and 0.25 eV at 300 K. The two states' parabolas cross 1.3 eV up, which is the classical barrier to capture without light. Any error in HSE06's gap passes into these energies. Stiff modes rule the phonons' mean energy, so the Huang–Rhys factor is a lower bound. This isn't the light of a transition within Pt's own d or f shells, which wasn't calculated. This hybrid's light, as it's calculated here, wasn't checked against measurement.", "Where Pt has a partly filled d or f shell, its levels are less sure, since its starting structures and spins come from semilocal functionals, and a hybrid too can misplace such a shell."], "on DD-RSH-CAM": ["Our DFT code then relaxed the perfect cell and ten of the defect's structures in DD-RSH-CAM, on the same lattice. The perfect cell's atoms moved by up to 0.01 Å, which gained 0.00 eV, and the defect's structures were given the same moves beforehand. The valence-band top and the gap of 2.38 eV are DD-RSH-CAM's by our DFT code for the crystal's own cell, whose atoms were relaxed likewise, but on a k-mesh and with its symmetry kept. That hardly changed the gap. DD-RSH-CAM's share of exact exchange falls from 100% at short range to 12% at long range, which is the inverse of the crystal's electronic permittivity, and is half way between at 0.4 Å.", "At each structure's end our DFT code searched for a lower electronic state, with the net spin free. The atoms were held in that search, so it can miss a state that is lower only once they have moved. For the states that count it found none more than 0.03 eV lower.", "With r²SCAN, VASP also relaxed the states that are stable or nearly so in a larger supercell, of 96 atoms whose images lie 13.9 Å apart, and corrected them likewise. That changed their energies by −0.03 eV at +2, +0.16 eV at +1, +0.11 eV at 0, +0.08 eV at −1, −0.02 eV at −2 and −0.17 eV at −3. DD-RSH-CAM wasn't run in that cell, and its energies at those charges are given the same changes. A still larger cell might move a level by up to as much again, either way. Any other charge takes the change of the nearest one that was repeated.", "As the Fermi level rises through the gap, the defect's charge goes from +1 to 0, then −1, then −2. (+1/0) lies 0.53 eV above the valence-band top and 1.84 eV below the conduction-band bottom. (0/−1) lies 1.11 eV above the valence-band top and 1.26 eV below the conduction-band bottom. (−1/−2) lies 1.74 eV above the valence-band top and 0.64 eV below the conduction-band bottom.", "Counting from the valence-band top, the study from r²SCAN's energies, in HSE06's gap of 2.3 eV, has (+2/+1) at 0.03 eV; (+1/0) at 0.56 eV; (0/−1) at 1.12 eV; (−1/−2) at 1.72 eV.", "At a charge of +1, it has 4 P at 2.35 Å, where In had 4 P at 2.54 Å. At a charge of 0, with one unpaired electron and 62% of the atoms' spin on one Pt and two P, it has 4 P at 2.34 to 2.39 Å, where In had 4 P at 2.54 Å. At a charge of −1, with two unpaired electrons and 38% of the atoms' spin on one Pt, it has 4 P at 2.38 Å, where In had 4 P at 2.54 Å. At a charge of −2, with one unpaired electron and 43% of the atoms' spin on one Pt, it has 4 P at 2.34 to 2.40 Å, where In had 4 P at 2.54 Å.", "The defect's own relaxation in DD-RSH-CAM gained 0.01 eV at +3, 0.01 eV at +2, 0.01 eV at +1, 0.01 eV at 0, 0.00 eV at −1, 0.01 eV at −2 and 0.01 eV at −3.", "At a charge of 0 the defect can capture an electron from the conduction-band bottom, which frees 1.26 eV. The atoms then move, by 1.7 amu^½ Å in mass-weighted distance, and give 0.20 eV to phonons, so the emission peaks at 1.07 eV. Of that relaxation, 0.05 eV is the correction for the cell's size, mostly for the ions' polarisation beyond it. The motion and its forces are only those within the cell. By the forces that set off that motion, the phonons' mean energy is 37 meV, and so the Huang–Rhys factor is 5.3. That makes the band 0.20 eV wide at half its height in the cold, and 0.25 eV at 300 K. The two states' parabolas cross 1.5 eV up, which is the classical barrier to capture without light. Any error in DD-RSH-CAM's gap passes into these energies. Stiff modes rule the phonons' mean energy, so the Huang–Rhys factor is a lower bound. This isn't the light of a transition within Pt's own d or f shells, which wasn't calculated. This hybrid's light, as it's calculated here, wasn't checked against measurement.", "Where Pt has a partly filled d or f shell, its levels are less sure, since its starting structures and spins come from semilocal functionals, and a hybrid too can misplace such a shell."]}, "run_times": ["HSE06 single point, with a search for lower states, in our DFT code, 2 runs (48 atoms): 175 to 178 s each on 8 vCPUs (Intel Xeon).", "HSE06 relaxation, with a search for lower states, in our DFT code, 11 runs (48 atoms): 47 to 1,089 s each on 8 vCPUs (AMD EPYC, Intel Xeon).", "HSE06 band edges of the host in our DFT code, 2 runs (4 atoms): 12 to 17 s each on 16 vCPUs (Intel Xeon).", "HSE06 relaxation of the host's own cell in our DFT code (4 atoms): 10 s on 8 vCPUs (Intel Xeon).", "DD-RSH-CAM single point, with a search for lower states, in our DFT code, 2 runs (48 atoms): 170 to 204 s each on 8 vCPUs (AMD EPYC, Intel Xeon).", "DD-RSH-CAM relaxation, with a search for lower states, in our DFT code, 11 runs (48 atoms): 112 to 938 s each on 8 vCPUs (AMD EPYC, Intel Xeon).", "DD-RSH-CAM band edges of the host in our DFT code, 2 runs (4 atoms): 14 to 15 s each on 16 vCPUs (Intel Xeon).", "DD-RSH-CAM relaxation of the host's own cell in our DFT code (4 atoms): 28 s on 8 vCPUs (Intel Xeon).", "HSE06 single point of a reference in our DFT code, 2 runs (1 atoms): 9 to 15 s each on 8 vCPUs (AMD EPYC).", "r²SCAN single point, with a search for lower states, in our DFT code, 6 runs (48 atoms): 31 to 173 s each on 8 vCPUs (AMD EPYC, Intel Xeon).", "r²SCAN single point of a reference in our DFT code, 2 runs (1 atoms): 3 to 4 s each on 8 vCPUs (AMD EPYC).", "G₀W₀ of the host in our DFT code (4 atoms): 6 s on 16 vCPUs (AMD EPYC).", "G₀W₀ of a doped supercell in our DFT code (48 atoms): 67 s on 16 vCPUs (AMD EPYC)."]}